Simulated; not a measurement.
{"formula": "Mg14ZrAl", "space_group": "Amm2", "property": "optical response and colour of a metal", "method": {"name": "r²SCAN", "program": "dft", "known_error": "In our tests on 21 metals, its reflectance near 633 nm missed the measured one by 4 percentage points in the median, but by 19 to 28 in copper, TiN and AuAl₂, and in an earlier test by 38 in VN."}, "notes": ["The spectrum is that of independent particles, without local fields or spin–orbit coupling. The free electrons' damping isn't calculated, but taken as 0.1 eV. The transitions between bands are smeared by 0.1 eV, and their lifetimes, which would smooth peaks and dips, are left out.", "A reflectance is a flat surface's at normal incidence, and the colour is that of its mirror reflection in daylight. They and ε are means over polarisations. The film is free-standing and has that mean ε, and the sunlight is AM1.5G. The sphere is far smaller than the wavelength, and a value for a range is a mean over photon energy.", "The lowest plasmon is taken as the first energy at which ε₁ rises through zero with an ε₂ under 2, or under 5 if that zero is sharp. The strongest peak of energy loss can lie far higher. Over 8 eV ε₁ often grazes zero, so the plasmon can be many eV wide, and another zero could have counted. Its energy hasn't been tested against measurement."], "caution": "The crystal's structure or ground state is in some doubt; see the notes after the results.", "structure": {"cell": {"a": 10.164, "b": 6.199, "c": 11.13}, "sites": [["Mg", "2a", 0, 0, 0.0007], ["Mg", "2a", 0, 0, 0.5], ["Mg", "4c", 0.2485, 0, 0.6616], ["Mg", "4c", 0.2588, 0, 0.1592], ["Mg", "4d", 0, 0.2477, 0.2499], ["Mg", "4e", 0.5, 0.247, 0.7537], ["Mg", "8f", 0.2531, 0.2475, 0.4141], ["Zr", "2b", 0.5, 0, 0.5046], ["Al", "2b", 0.5, 0, 0.9964]], "relaxed_in": "r²SCAN", "starting_structure": "a calculated one from the Alexandria database"}, "values": {"unscreened_plasma_energy_of_free_electrons_eV": 4.03, "least_unscreened_plasma_energy_over_polarisations_eV": 3.45, "polarisation_of_plasmon_and_onset": "along b", "lowest_plasmon_eV": 11.62, "interband_onset_eV": null, "reflectance_percent": {"450 nm": 78, "550 nm": 78, "633 nm": 79, "650 nm": 79}, "permittivity_at_633_nm": {"ε1": -25, "ε2": 20}, "interband_ε2": {"0.5 eV": 149, "0.75 eV": 93, "1 eV": 61, "1.25 eV": 51, "1.5 eV": 36, "2 eV": 19, "3 eV": 7.5, "5 eV": 1.3}, "plasmonic_quality_−ε1/ε2_at_633_nm": 1.2, "colour_CIELAB": {"L*": 91, "a*": 1, "b*": 0, "C*": 1}, "sunlight_absorbed_by_an_opaque_piece_percent": 21, "daylight_through_a_10_nm_film_percent": 20, "width_of_hyperbolic_range_eV": 0.0, "absorption_of_a_small_sphere_in_water_um2_per_um3": {"400 to 700 nm": 9.7, "700 to 1350 nm": 2.4}, "mean_interband_ε2_from_800_to_2500_nm": 72}, "ground_state": {"method": "r²SCAN", "program": "dft", "energy_above_hull_meV_per_atom": 68, "magnetic_order": "none"}, "notes_on_the_results": {"notes": ["The free electrons' plasma energy is 4.03 eV (3.5 along a, 4.3 along b and 4.3 along c). The plasmon is given for light polarised along b, where the crystal conducts best. With the transitions between bands, the lowest plasmon lies at 11.62 eV, where that polarisation's ε₁ rises through zero and ε₂, with the free electrons' part, is 0.10.", "For light polarised along b, the ε₂ of the transitions between bands is already over 1 at 0.3 eV, the lowest energy that is looked at, so no onset is given. A clear window, in which it stays under 1 just above the plasmon, is looked for only where the plasmon lies under 5 eV.", "At 633 nm, depending on the polarisation, it reflects 82% along a, 77% along b and 78% along c, a contrast of 5 points.", "The absorption of a small sphere of it in water has no strong, clear peak between 0.5 and 5 eV, but rises to 219 μm² per μm³ by 5 eV. The sphere's plasmon needs ε₁ near −3.5 and a small ε₂.", "The remaining notes are on the crystal's structure and ground state.", "Learned potentials relaxed some other structures of this formula and put them higher, and DFT didn't calculate them, so one may still be lower."]}, "run_times": {"this_property": ["r²SCAN single point with independent-particle optics (16 atoms, 180 k-points, 90-point k-mesh for the optics, 186 bands, k·p interpolation between the k-points): 50 s on 16 vCPUs (AMD EPYC)."]}}